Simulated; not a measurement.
{"formula": "Ba2CaPtO6", "space_group": "Fm-3m", "property": "electric field gradients and quadrupole couplings", "method": {"name": "r²SCAN", "program": "dft", "known_error": "In our tests on 74 crystals, none a known magnet or with a U, 83 quadrupole couplings lay typically 10% from the measured ones, but small ones can be far off, and in four salts with nearly degenerate d orbitals Fe's Mössbauer splittings were mostly 1.6 to 3 times too large."}, "notes": ["The gradients are for atoms at rest. Vzz is the tensor's principal value of largest size. A coupling is the size of eQVzz/h, for the isotope's tabulated quadrupole moment Q (Stone, IAEA, INDC(NDS)-0833, 2021).", "Spin–orbit coupling is left out, which can move the gradients at and beside Pt. In our tests it moved some heavy elements' by next to nothing, and Bi's in Bi₂Se₃ by over half.", "The gradients are those of the magnetic state, whose order, uneven filling of the orbitals or slight distortion can give a site a gradient or an asymmetry that the structure's symmetry forbids. Where it makes a site's atoms differ, the largest is given. An NQR line leaves out the hyperfine field of that order, which would split it.", "The remaining notes are on the crystal's structure and ground state.", "Without a U, r²SCAN can turn an insulating oxide or halide with moments into a metal.", "The magnetic orders were compared without spin–orbit coupling, which is strong on Pt, and can change which is lowest.", "r²SCAN can give a metal moments that are too large, or that the real one lacks, and can choose the wrong order."], "caution": "The crystal's structure or ground state is in some doubt; see the notes after the results.", "values": {"sites": {"Ba": {"Vzz_1e21_V_per_m2": 0.0}, "Ca": {"Vzz_1e21_V_per_m2": 0.0}, "Pt": {"Vzz_1e21_V_per_m2": 0.0}, "O": {"Vzz_1e21_V_per_m2": 9.17, "asymmetry": 0.0, "Vzz_axis": "along ⟨100⟩ (towards a neighbouring Pt)", "isotope": "17O", "quadrupole_coupling_size_MHz": 5.68, "highest_NQR_line_MHz": 1.7}}}, "structure": {"cell": {"a": 8.373}, "sites": [["Ba", "8c", 0.25, 0.25, 0.25], ["Ca", "4a", 0, 0, 0], ["Pt", "4b", 0.5, 0.5, 0.5], ["O", "24e", 0.268, 0, 0]], "relaxed_in": "r²SCAN", "starting_structure": "a calculated one from the Open Quantum Materials Database"}, "ground_state": {"method": "r²SCAN", "program": "dft", "energy_above_hull_meV_per_atom": 0, "magnetic_order": "ferromagnetic"}, "notes_on_the_results": {"notes": ["Among the atoms of O, Vzz lies along 3 different directions.", "By Löwdin's projections, O's p orbital along the axis of Vzz holds 1.50 electrons, and the two across it 1.70 each on average. These counts move charge from anions to cations, so they compare only between sites with like neighbours, and to about 0.03 electron. In our tests such counts followed large changes of a gradient, but not always those of about 10%.", "The remaining notes are on the crystal's structure and ground state.", "By the formula's charges, its Pt has four 5d electrons, and in an octahedron spin–orbit coupling usually leaves such an ion with no moment (J = 0). So the real crystal may well have no moments on Pt, and no order of them. In our tests K₂OsBr₆ and Ba₂YIrO₆ kept their moments even with the coupling, though both are really non-magnetic (Warzanowski et al., doi:10.1103/PhysRevB.108.125120, 2023; and Hammerath et al., arXiv:1707.06027, 2017)."]}, "run_times": {"this_property": ["r²SCAN single point with electric field gradients, 2 runs (10 atoms, spin-polarised): 13 s (11×11×11 k-mesh) and 25 s (14×14×14 k-mesh) on 16 vCPUs (AMD EPYC).", "r²SCAN single point (10 atoms, 1,024 k-points, spin-polarised): 33 s on 4 vCPUs (AMD EPYC).", "Together these used 12 vCPU-minutes."]}}